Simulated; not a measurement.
{"formula": "Ti3CuN", "space_group": "Cmcm", "property": "optical response and colour of a metal", "method": {"name": "r²SCAN", "program": "dft", "known_error": "In our tests on 21 metals, its reflectance near 633 nm missed the measured one by 4 percentage points in the median, but by 19 to 28 in copper, TiN and AuAl₂, and in an earlier test by 38 in VN."}, "notes": ["The spectrum is that of independent particles, without local fields or spin–orbit coupling. The free electrons' damping isn't calculated, but taken as 0.1 eV. The transitions between bands are smeared by 0.1 eV, and their lifetimes, which would smooth peaks and dips, are left out.", "A reflectance is a flat surface's at normal incidence, and the colour is that of its mirror reflection in daylight. They and ε are means over polarisations. The film is free-standing and has that mean ε, and the sunlight is AM1.5G. The sphere is far smaller than the wavelength, and a value for a range is a mean over photon energy.", "r²SCAN puts the filled d bands of Cu too high, so any transitions from them begin too low, in a true metal by some tenths of an eV.", "The lowest plasmon is taken as the first energy at which ε₁ rises through zero with an ε₂ under 2, or under 5 if that zero is sharp. The strongest peak of energy loss can lie far higher. Over 8 eV ε₁ often grazes zero, so the plasmon can be many eV wide, and another zero could have counted. Its energy hasn't been tested against measurement."], "values": {"unscreened_plasma_energy_of_free_electrons_eV": 3.03, "least_unscreened_plasma_energy_over_polarisations_eV": 2.39, "polarisation_of_plasmon_and_onset": "along a", "lowest_plasmon_eV": 15.33, "interband_onset_eV": null, "reflectance_percent": {"450 nm": 47, "550 nm": 50, "633 nm": 55, "650 nm": 57}, "permittivity_at_633_nm": {"ε1": -2.6, "ε2": 19}, "interband_ε2": {"0.5 eV": 36, "0.75 eV": 38, "1 eV": 30, "1.25 eV": 31, "1.5 eV": 29, "2 eV": 18, "3 eV": 12, "5 eV": 7.1}, "plasmonic_quality_−ε1/ε2_at_633_nm": 0.14, "colour_CIELAB": {"L*": 76, "a*": 3, "b*": 4, "C*": 5}, "sunlight_absorbed_by_an_opaque_piece_percent": 45, "daylight_through_a_10_nm_film_percent": 28, "width_of_hyperbolic_range_eV": 0.0, "absorption_of_a_small_sphere_in_water_um2_per_um3": {"400 to 700 nm": 17, "700 to 1350 nm": 4.5}, "mean_interband_ε2_from_800_to_2500_nm": 32}, "structure": {"cell": {"a": 3.045, "b": 10.458, "c": 8.191}, "sites": [["Ti", "4c", 0, 0.0486, 0.25], ["Ti", "8f", 0, 0.3725, 0.0498], ["Cu", "4c", 0, 0.7483, 0.25], ["N", "4a", 0, 0, 0]], "relaxed_in": "r²SCAN", "starting_structure": "a calculated one, made by putting other elements into a structure from the Materials Project or the Crystallography Open Database and relaxing it with the learned potential PET-OMat"}, "ground_state": {"method": "r²SCAN", "program": "dft", "energy_above_hull_meV_per_atom": 0, "magnetic_order": "none"}, "notes_on_the_results": {"notes": ["The free electrons' plasma energy is 3.03 eV (3.9 along a, 2.4 along b and 2.6 along c). The plasmon is given for light polarised along a, where the crystal conducts best. That polarisation's ε₁ first rises through zero at 1.03 eV, but with an ε₂ of 28 that is too damped to count as a plasmon. The lowest zero that is sharp, or has little loss, is the plasmon at 15.33 eV.", "Up to 8 eV, the mean ε₂ of the transitions between bands has a local peak of 14 at 3.9 eV. For light polarised along a, the ε₂ of the transitions between bands is already over 1 at 0.3 eV, the lowest energy that is looked at, so no onset is given. A clear window, in which it stays under 1 just above the plasmon, is looked for only where the plasmon lies under 5 eV.", "At 633 nm, depending on the polarisation, it reflects 53% along a, 57% along b and 56% along c, a contrast of 4 points.", "The absorption of a small sphere of it in water has no strong, clear peak between 0.5 and 5 eV, but rises to 66 μm² per μm³ by 5 eV. The sphere's plasmon needs ε₁ near −3.5 and a small ε₂.", "From 5.06 eV to 5.93 eV, ε₁ is negative for one polarisation and positive for another, and that is the widest of several such stretches. But to count as hyperbolic it has to be larger in size than ε₂ in both, and no such range is 0.05 eV wide. Within that stretch it comes nearest at 5.56 eV, where ε is 0.90 + 7.2i along a, −0.88 + 6.9i along b and −0.21 + 6.6i along c."]}, "run_times": {"this_property": ["r²SCAN single point with independent-particle optics (10 atoms, 450 k-points, 225-point k-mesh for the optics, 134 bands, k·p interpolation between the k-points): 1.7 min on 4 vCPUs (AMD EPYC)."]}}